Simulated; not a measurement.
{"title": "an adsorbed RuO₂Cl taking Cl from the terrace, and leaving as RuO₂Cl₂, on Ru(0001) with 6 Cl on the cell's terrace", "sort": "a metal adatom's uptake of a ligand, and its desorption", "process": "chemical etching, by neutral molecules or atoms in a vacuum, with no ions, light or solvent", "equation": "*RuO₂Cl + *Cl → RuO₂Cl₂(g)", "notation": "A star marks an atom or group that is bound to the metal, and (g) one molecule in the gas. The adatom is written with every ligand that touches it, whether or not that also touches the terrace.", "surface": "Ru(0001), with one Ru adatom as *RuO₂Cl, and 6 further Cl on the terrace in each cell (6.0 per nm²). A learned potential relaxed 240 arrangements, and DFT 3 of the lowest that have just those ligands on the adatom, a further Cl near it and a whole terrace. The lowest that kept those ligands and the terrace in DFT is used, and another form may be lower.", "series": [{"series": "A metal's adatom takes a ligand from the terrace and desorbs (the element that it takes: Cl; the atoms of that element that it already has: 1; its other ligands, which are O atoms: 2; the atoms of that element on the cell's terrace: 6)", "what_changes": "the metal and its face", "here": "Ru on Ru(0001)"}, {"series": "A metal's adatom takes a ligand from the terrace and desorbs (the metal and its face: Ru on Ru(0001); the element that it takes: Cl; its other ligands, which are O atoms: 2; the atoms of that element on the cell's terrace: 6)", "what_changes": "the atoms of that element that it already has", "here": 1}, {"series": "A metal's adatom takes a ligand from the terrace and desorbs (the metal and its face: Ru on Ru(0001); the element that it takes: Cl; the atoms of that element that it already has: 1; the atoms of that element on the cell's terrace: 6)", "what_changes": "its other ligands, which are O atoms", "here": 2}, {"series": "A metal's adatom takes a ligand from the terrace and desorbs (the metal and its face: Ru on Ru(0001); the element that it takes: Cl; the atoms of that element that it already has: 1; its other ligands, which are O atoms: 2)", "what_changes": "the atoms of that element on the cell's terrace", "here": 6}], "method": {"slab": "The slab was cut from the bulk crystal, with 4 atomic layers. The lowest 2 are held at the bulk's places. For this record DFT relaxed all but the 32 held atoms of the slab's 74 (Ru₆₅O₂Cl₇), in a periodic cell of 10.79 by 10.79 Å at 120° (1.01 nm²) that is 22.5 Å high.", "dft": "Plane-wave PAW DFT, with a cutoff of 540 eV (around which the plane waves fade out), a 3×3 mesh of k-points shifted from Γ by 0.5 and 0.5 of a step, Gaussian smearing of 0.2 eV and a dipole correction. Each gas is one molecule in a box, at the same cutoff. Structures were converged on r²SCAN+rVV10's own forces, to 0.03 eV/Å unless a doubt says otherwise, by our optimiser, in which a learned potential only chooses the next point. Each energy is then a single point with a search for lower electronic states, magnetic ones included. The values in rev-vdW-DF2 and RPBE are such single points on r²SCAN+rVV10's structures, and not those methods' own minima or saddles. RPBE has no dispersion term, so can put a state that dispersion binds, as it does a large adsorbed molecule, far too high.", "search": "Paths were searched with the potential PET-MAD (PET-MAD-S 1.6, learned from r²SCAN without spin), with D3(BJ) added. From 8 choices of reacting atoms it relaxed 411 poses with the bonds half made, tried to climb from 60 of them to saddles, and drove the bonds from 40 other starts, and found 51 paths, repeats included. The choices were of these sorts: with Cl pulled along the terrace; with Cl pulled off the terrace. 5 of the lowest paths were then tried in DFT. The record gives the lowest, preferring those without side reactions. Each saddle has a negative curvature in DFT, and was followed down on both sides. A lower path, or another reaction altogether, may exist. Beside those counts, a second search from 77 new starts, with another learned potential, offered DFT two further paths.", "zero_point_terms": "They are harmonic, from the vibrations of 8 atoms at and around the reacting bonds, with all the others held."}, "known_errors": ["This sort of step hasn't been checked against measurements. In a related check of 14 measured bonds of H, O, Cl and I atoms to metals, r²SCAN+rVV10 overbound by a mean 12% (28% in the four with a halogen), where RPBE erred by 5%.", "In 25 such steps whose site and path were searched again, from other seeds and harder, the barrier moved by a mean 0.09 eV (16%). It fell by 0.1 to 0.2 eV in four, and rose by 0.1 to 0.5 eV in six. ", "Energies are electronic ones, extrapolated to no smearing, with no zero-point, thermal or entropy terms and no spin–orbit coupling. They hold for this slab and coverage, and the slab's size wasn't varied for this case.", "The adatom stands for one that a step edge, an ion or earlier etching has supplied, and the cost of making it isn't included. Real metals often etch through a thicker reacted layer, or as dimers and trimers, which weren't calculated."], "reacting_bonds": {"mechanism_searched": "The adatom binds one more Cl, which may also stay bound to the terrace. The path ends at the adsorbed RuO₂Cl₂, if that has a minimum, and the desorption is then given only as an energy.", "bonds_to_form": ["Ru65–Cl71"], "bonds_free_to_break_or_stay": ["Ru53–Cl71", "Ru52–Cl71"]}, "outcome": "One saddle was found on the path. The step's largest rise is from the path's end to the products apart. The barrier's saddle is that of the approach across the terrace, with the new bond's atoms still 3.8 Å apart. At the path's end the new ligand is on 1 terrace atom.", "values": [{"quantity": "barrier", "definition": "The energy of the saddle less that of the surface before the step.", "eV": {"r²SCAN+rVV10": 0.07, "rev-vdW-DF2": 0.1, "RPBE": 0.04}, "agreement": "The slab's 2 methods with dispersion span 0.03 eV.", "zero_point_term_to_add_eV": {"r²SCAN+rVV10": 0.0}}, {"quantity": "reverse barrier", "definition": "The energy of the saddle less that of the path's end.", "eV": {"r²SCAN+rVV10": 0.17, "rev-vdW-DF2": 0.23, "RPBE": 0.1}, "agreement": "The slab's 2 methods with dispersion span 0.06 eV, or 35% of r²SCAN+rVV10's value.", "zero_point_term_to_add_eV": {"r²SCAN+rVV10": -0.02}}, {"quantity": "largest rise", "definition": "Each method's own largest rise from one state to a later one, between the reactants and the products, among the states that it calculated. In r²SCAN+rVV10 it's from the path's end to the products apart.", "eV": {"r²SCAN+rVV10": 4.83, "rev-vdW-DF2": 4.33, "RPBE": 2.3}, "agreement": "The slab's 2 methods with dispersion span 0.50 eV, or 10% of r²SCAN+rVV10's value.", "zero_point_term_to_add_eV": {"r²SCAN+rVV10": -0.02}}, {"quantity": "reaction energy", "definition": "The energy of the products apart less that of the surface before the step. It's negative where the step releases energy. The surface after is the lowest of 3 relaxed forms.", "eV": {"r²SCAN+rVV10": 4.73, "rev-vdW-DF2": 4.21, "RPBE": 2.24}, "agreement": "The slab's 2 methods with dispersion agree on the sign, and span 0.52 eV, or 11% of r²SCAN+rVV10's value. RPBE, without dispersion, has the same sign as r²SCAN+rVV10.", "zero_point_term_to_add_eV": {"r²SCAN+rVV10": -0.01}}, {"quantity": "reaction energy before anything leaves", "definition": "The energy of the path's end less that of the surface before the step. The path's end may not be the adsorbed product's lowest form.", "eV": {"r²SCAN+rVV10": -0.1, "rev-vdW-DF2": -0.12, "RPBE": -0.06}, "agreement": "The slab's 2 methods with dispersion agree on the sign, and span 0.02 eV. RPBE, without dispersion, has the same sign as r²SCAN+rVV10.", "zero_point_term_to_add_eV": {"r²SCAN+rVV10": 0.02}}, {"quantity": "desorption energy of what leaves", "definition": "The energy of the products apart less that of the path's end. It includes the surface's relaxation afterwards, and no barrier to it was searched for. The path's end may not be the adsorbed product's lowest form.", "eV": {"r²SCAN+rVV10": 4.83, "rev-vdW-DF2": 4.33, "RPBE": 2.3}, "agreement": "The slab's 2 methods with dispersion agree on the sign, and span 0.50 eV, or 10% of r²SCAN+rVV10's value. RPBE, without dispersion, has the same sign as r²SCAN+rVV10.", "zero_point_term_to_add_eV": {"r²SCAN+rVV10": -0.02}}], "rate_constants": {"about": "log₁₀ of rates in s⁻¹ over one saddle at one site, by harmonic transition-state theory. Each takes its method's energies, and r²SCAN+rVV10's quantum vibrations of the atoms that the zero-point terms cover, with those under 50 cm⁻¹ raised to that. The spread is that of the methods with dispersion. It isn't the whole error, since tunnelling, other paths, anharmonic motion and the other atoms' entropy are left out. None is given where a barrier is too low for the theory, or from a molecule that the method binds by under 3kT. They haven't been checked against measurements, and aren't rates of growth or etching.", "tables": [{"of": "From the surface before the step over the saddle. The products lie above this saddle, so the whole step can be far slower.", "rates": [{"celsius": 25, "log10_per_second": {"r²SCAN+rVV10": 11.2, "rev-vdW-DF2": 10.7, "RPBE": 11.8}, "spread_in_decades": 0.5}, {"celsius": 250, "log10_per_second": {"r²SCAN+rVV10": 11.7, "rev-vdW-DF2": 11.4, "RPBE": 12.0}, "spread_in_decades": 0.3}, {"celsius": 600, "log10_per_second": {"r²SCAN+rVV10": 12.0, "rev-vdW-DF2": 11.8, "RPBE": 12.2}, "spread_in_decades": 0.2}]}, {"of": "Backwards from the path's end over the saddle.", "rates": [{"celsius": 25, "log10_per_second": {"r²SCAN+rVV10": 10.3, "rev-vdW-DF2": 9.4, "RPBE": 11.6}, "spread_in_decades": 0.9}, {"celsius": 250, "log10_per_second": {"r²SCAN+rVV10": 11.6, "rev-vdW-DF2": 11.0, "RPBE": null}, "spread_in_decades": 0.6}, {"celsius": 600, "log10_per_second": {"r²SCAN+rVV10": 12.2, "rev-vdW-DF2": 11.9, "RPBE": null}, "spread_in_decades": 0.3}]}]}, "notes": ["In the surface after the step the other adsorbed Cl atoms are in the lowest arrangement that was relaxed for this record, so the energies to the gas include their rearranging.", "A separate search found no form of the adsorbed product that lies more than 0.05 eV below the path's end in r²SCAN+rVV10.", "In rev-vdW-DF2 the atoms' moments differ much from r²SCAN+rVV10's in the surface before the step and the path's end.", "In RPBE the atoms' moments differ much from r²SCAN+rVV10's in the surface before the step and the path's end."], "states": {"about": "All of these are r²SCAN+rVV10's, unless a key names another method. An atom's number is its place in the cell, and a bonded neighbour is any atom within about 1.3 times the sum of the covalent radii, which at a saddle can be a mere contact. Energies count from the surface before the step, with any arriving gas far away. An imaginary wavenumber is from DFT's curvature along a direction that the optimiser's model gave, so its size is a lower limit. Atoms' moments are Hirshfeld's. Where a molecule has no bound empty level, its LUMO is a state of its box. A d band's centre is taken from 10 eV below the Fermi level to 5 eV above. The dipole is the whole cell's, and is positive where its positive end is on top.", "in_order": [{"state": "the surface before the step", "is": "a minimum", "energy_eV": 0.0, "lengths_Å": {"Ru65–Cl71": 4.08, "Ru53–Cl71": 2.35, "Ru52–Cl71": 2.53}, "bonded_neighbours_Å": {"Ru52": "Cl72 2.52, Cl71 2.53, 9 Ru at 2.68 to 2.75", "Ru53": "Cl71 2.35, 9 Ru at 2.55 to 2.73", "Ru65": "O66 1.80, O67 1.81, Cl68 2.23, Ru58 2.55, Ru54 2.64, Ru59 2.65", "Cl71": "Ru53 2.35, Ru52 2.53"}, "bader_charges_e": {"Ru52": 0.23, "Ru53": 0.17, "Ru65": 1.17, "Cl71": -0.45}, "moments_muB": {"cell": 1.01, "Ru52": 0.0, "Ru53": 0.01, "Ru65": 0.65, "Cl71": 0.0}, "work_function_eV": 5.78, "d_band_centres_from_the_fermi_level_eV": {"Ru52": -1.76, "Ru53": -1.83, "Ru65": -2.13}, "dipole_e_Å": -0.38}, {"state": "the path's start", "is": "a minimum", "energy_eV": 0.0, "lengths_Å": {"Ru65–Cl71": 4.08, "Ru53–Cl71": 2.35, "Ru52–Cl71": 2.53}}, {"state": "the saddle", "is": "a saddle", "energy_eV": 0.07, "lengths_Å": {"Ru65–Cl71": 3.8, "Ru53–Cl71": 2.31, "Ru52–Cl71": 2.94}, "angles_deg": {"Ru53–Cl71–Ru65": 73, "Ru52–Cl71–Ru65": 127}, "imaginary_wavenumber_per_cm": 52, "bonded_neighbours_Å": {"Ru52": "Cl72 2.51, 9 Ru at 2.58 to 2.76", "Ru53": "Cl71 2.31, 9 Ru at 2.55 to 2.73", "Ru65": "O67 1.80, O66 1.80, Cl68 2.25, Ru54 2.62, Ru59 2.63, Ru58 2.65", "Cl71": "Ru53 2.31"}, "bader_charges_e": {"Ru52": 0.19, "Ru53": 0.19, "Ru65": 1.19, "Cl71": -0.47}, "moments_muB": {"cell": 1.38, "Ru52": 0.0, "Ru53": 0.01, "Ru65": 0.74, "Cl71": 0.0}, "work_function_eV": 5.91, "dipole_e_Å": -0.46, "other_bonds_since_the_reactants": "Ru58–Cl69 formed, and Ru61–Cl69 parted"}, {"state": "the path's end", "is": "a minimum", "energy_eV": -0.1, "lengths_Å": {"Ru65–Cl71": 2.6, "Ru53–Cl71": 2.37, "Ru52–Cl71": 3.89}, "bonded_neighbours_Å": {"Ru52": "Cl72 2.42, 9 Ru at 2.55 to 2.74", "Ru53": "Cl71 2.37, 9 Ru at 2.59 to 2.74", "Ru65": "O67 1.84, O66 1.88, Cl68 2.25, Cl71 2.60, Ru58 2.53, Ru54 2.67, Ru59 2.75", "Cl71": "Ru53 2.37, Ru65 2.60"}, "bader_charges_e": {"Ru52": 0.16, "Ru53": 0.17, "Ru65": 1.18, "Cl71": -0.48}, "moments_muB": {"cell": 0.73, "Ru52": -0.01, "Ru53": -0.01, "Ru65": 0.72, "Cl71": 0.0}, "work_function_eV": 5.91, "dipole_e_Å": -0.45}, {"state": "the surface after the step", "is": "a minimum", "bonded_neighbours_Å": {"Ru52": "Cl70 2.47, 9 Ru at 2.56 to 2.73", "Ru53": "9 Ru at 2.54 to 2.72"}, "bader_charges_e": {"Ru52": 0.11, "Ru53": -0.01}, "work_function_eV": 5.11, "dipole_e_Å": 0.0}, {"state": "the leaving gas", "is": "a molecule of RuO₂Cl₂", "lengths_Å": {"Ru65–Cl71": 2.22}, "bonded_neighbours_Å": {"Ru65": "O67 1.67, O66 1.67, Cl68 2.22, Cl71 2.22", "Cl71": "Ru65 2.22"}, "bader_charges_e": {"Ru65": 1.86, "Cl71": -0.33}, "homo_lumo_gap_eV": {"r²SCAN+rVV10": 1.12}}]}, "structures": {"about": "Positions in Å of the reacting groups and the atoms that hold them, with the vacuum along +z. The minima and saddles are r²SCAN+rVV10's. The slab is periodic in its plane, so two bonded atoms may be printed a cell apart.", "the path's start": "Ru52 2.72 -1.58 12.46; Ru53 4.04 0.77 12.28; Ru54 2.63 3.07 12.37; Ru58 5.39 3.11 12.29; Ru59 4.05 5.52 12.36; Ru65 4.14 3.83 14.39; O66 4.11 5.63 14.33; O67 2.55 2.99 14.33; Cl68 5.34 3.12 16.14; Cl71 3.69 -0.23 14.38", "the saddle": "Ru52 2.71 -1.59 12.35; Ru53 4.03 0.75 12.30; Ru54 2.61 3.08 12.38; Ru58 5.42 3.09 12.37; Ru59 4.05 5.54 12.37; Ru65 4.00 3.92 14.44; O66 4.04 5.72 14.32; O67 2.38 3.14 14.32; Cl68 4.90 3.49 16.45; Cl71 3.71 0.13 14.51", "the path's end": "Ru52 2.70 -1.59 12.30; Ru53 4.06 0.78 12.32; Ru54 2.63 3.08 12.37; Ru58 5.41 3.11 12.27; Ru59 4.06 5.49 12.41; Ru65 4.23 3.64 14.44; O66 4.15 5.51 14.31; O67 2.44 3.26 14.27; Cl68 5.79 3.72 16.05; Cl71 4.31 1.05 14.66"}, "run_times": ["search for an adatom's site with the learned potential PET-MAD and D3(BJ), 2 runs (74 atoms): 625 to 1,276 s each on 16 vCPUs (AMD EPYC).", "r²SCAN+rVV10 relaxation, with the learned potential PET-MAD choosing the steps, 11 runs (69 to 74 atoms): 381 to 2,284 s each on 16 vCPUs (AMD EPYC, Intel Xeon).", "r²SCAN+rVV10 single point, with a search for lower electronic states, 14 runs (69 to 74 atoms): 420 to 1,909 s each on 16 vCPUs (AMD EPYC, Intel Xeon).", "r²SCAN+rVV10 relaxations of a molecule in the DFT code, from several shapes and spins (5 atoms): 970 s on 8 vCPUs (AMD EPYC).", "starts for a second search with the learned potential PET-MAD and D3(BJ), 2 runs (74 atoms): 199 to 429 s each on 8 vCPUs (AMD EPYC).", "searches for saddles and their ends with a learned potential, and not DFT, 2 runs (74 atoms): 33 to 37 s each on one shared H100.", "single points on a second search's paths with the learned potential PET-MAD and D3(BJ), 2 runs (74 atoms): 70 to 100 s each on 4 vCPUs (AMD EPYC, Intel Xeon).", "search for the step's paths with the learned potential PET-MAD and D3(BJ), 2 runs (74 atoms): 1,466 to 2,255 s each on 16 vCPUs (AMD EPYC).", "r²SCAN+rVV10 search for saddles and their ends in the DFT code, with the learned potential PET-MAD choosing the steps (74 atoms): 8,846 s on 16 vCPUs (AMD EPYC).", "relaxations with the learned potential PET-MAD and D3(BJ) (69 atoms): 463 s on 8 vCPUs (AMD EPYC).", "r²SCAN+rVV10 relaxation of a molecule in the DFT code, with the learned potential PET-MAD choosing the steps, 2 runs (5 atoms): 67 to 69 s each on 8 vCPUs (AMD EPYC).", "r²SCAN+rVV10 single point of a molecule in the DFT code, with a search for lower electronic states, 2 runs (5 atoms): 97 to 107 s each on 8 vCPUs (AMD EPYC).", "rev-vdW-DF2 single point of a molecule in the DFT code, with a search for lower electronic states (5 atoms): 85 s on 8 vCPUs (AMD EPYC).", "RPBE single point of a molecule in the DFT code, with a search for lower electronic states (5 atoms): 21 s on 8 vCPUs (AMD EPYC).", "rev-vdW-DF2 single point, with a search for lower electronic states, 2 runs (74 atoms): 341 to 383 s each on 16 vCPUs (AMD EPYC, Intel Xeon).", "RPBE single point, with a search for lower electronic states, 2 runs (74 atoms): 221 to 719 s each on 16 vCPUs (AMD EPYC, Intel Xeon).", "rev-vdW-DF2 single points on 3 structures in the DFT code, with a search for lower electronic states (74 atoms): 853 s on 16 vCPUs (AMD EPYC).", "RPBE single points on 3 structures in the DFT code, with a search for lower electronic states (74 atoms): 1,870 s on 16 vCPUs (Intel Xeon).", "r²SCAN+rVV10 force constants by finite differences in the DFT code, 4 runs (69 to 74 atoms): 681 to 6,207 s each on 16 vCPUs (AMD EPYC, Intel Xeon).", "r²SCAN+rVV10 force constants by finite differences in the DFT code (5 atoms): 143 s on 8 vCPUs (AMD EPYC)."]}